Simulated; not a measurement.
{"material": "amorphous SiO₂/largely crystalline HfO₂ with an oxide layer of 50% Li and 50% Mg", "family": "dipole layers between amorphous silica and largely crystalline hafnia", "design": {"dopant": "Li", "codopant": "Mg", "share": 50}, "added_cations_1e14_per_cm2": {"Li": 3.63, "Mg": 3.63}, "method": "Learned potentials made this structure. NEP89 quenched the two films, and PET-MAD relaxed them, and then, with every mass set to 25 u, melted the middle of the stack at 5000 K, held it at 3200 K for 4.5 ps, cooled it to 1400 K in 9 ps and then to 100 K, and relaxed it. r²SCAN at 500 eV (PAW, Γ point, dipole correction) then relaxed it for up to 12 steps, towards 0.12 eV/Å. Atoms tagged 0 stayed where the potentials put them, and those tagged 2 moved as one body. The undoped stacks' and crystalline oxides' values were calculated beforehand in the DFT code, with the same PAW files. A threshold shift is the vacuum step of a blank, which is the same stack with a layer of HfO₂, less this stack's.", "check_against_measurements": "This method missed its check: for six elements, differences between mean shifts were 0.32 V off, where 0.25 was allowed and predicting no change gives 0.44. That supports a large change's direction, and not its size. The other quantities are unchecked. No measured shift was compared for Li.", "limits": "There is no silicon channel, gate metal or fixed charge, and the layer was put at the interface by hand. The potentials have no explicit long-range electrostatics. PET-MAD's energies favour large dipoles more than r²SCAN's do, so it probably exaggerates differences between layers. The slab's free faces can set its gap. The melt's height is fixed by an assumed volume for each oxide, which the added thickness mostly repeats.", "note": "This is one small glass. Its step scatters from glass to glass by 0.6 to 1.2 V, depending on the layer, so only the mean of many is a prediction. A state's shares are as the DFT code divides it among the atoms, and another division would give other shares.", "zero_of_the_shifts": "The blank only adds HfO₂ to HfO₂, which should shift nothing, yet its vacuum step lies 0.26 ± 0.05 V from that of the stack with no layer, for an unknown cause. So the zero of these shifts is unsure by about that much, and those from the blank were mostly more negative than the measured ones.", "threshold_shift_of_all_cells_V": {"mean": -0.678, "standard_error": 0.085, "cells": 128, "mean_from_the_stack_with_no_layer": -0.414}, "r2SCAN": {"vacuum_step_hafnia_less_silica_eV": -0.897, "slab_gap_eV": 4.007, "highest_filled_state_shares": {"O": 0.95, "Si": 0.02, "Hf": 0.01, "Li": 0.0, "Mg": 0.02}, "lowest_empty_state_shares": {"O": 0.4, "Si": 0.0, "Hf": 0.6, "Li": 0.0, "Mg": 0.0}, "threshold_shift_V": -0.369, "largest_force_left_eV_per_angstrom": 0.106, "dopants": {"Li": {"effective_coordination_number": 2.65, "oxygen_bond_angstrom": 1.927, "share_of_its_oxygens_on_Si": 0.88, "share_of_its_oxygens_on_Hf": 0.38}, "Mg": {"effective_coordination_number": 4.78, "oxygen_bond_angstrom": 2.046, "share_of_its_oxygens_on_Si": 0.61, "share_of_its_oxygens_on_Hf": 0.61}}, "Si_O_Si_bridges": 41, "oxygens_on_one_Si": 14, "O_O_bonds": 0}, "structure_from_the_learned_potentials": {"cell_angstrom": [10.5, 10.5, 28.0], "elements": "O O Si O O O O O O Si Si O Si Si Si O O O Si O O O Si O O O Si Si O O Si O O O Si O Si O O Si O O O O O Si O Si O Si Si O O Si Si Si O O O O O Si O O O O Si Si O O O O Hf O O Hf Hf O O Hf O O O Hf O O O O O O O O O Hf O O O Hf Hf O O Hf O Hf O O Hf O Hf O Hf O O O Hf O Hf Hf O O O O O Hf Hf O Hf Hf Hf Hf O O O O O O Hf O O O O Hf O O O Li Mg O O O Li Li O Mg Li O Mg Mg", "tags": "01111011100000101111101111100001011011100010001001100011011011101101010121122121111122211211222211222111122221212111122222112112111111221122222211111111111111", "positions_angstrom": [[4.499, 5.243, 8.195], [1.999, 2.749, 9.898], [6.185, 3.343, 13.903], [10.497, 7.351, 16.595], [1.844, 7.798, 11.178], [5.368, 9.921, 8.024], [5.846, 4.88, 14.233], [9.318, 9.238, 15.115], [8.652, 4.858, 11.127], [0.792, 3.009, 8.845], [7.914, 2.068, 6.571], [8.447, 5.785, 8.704], [2.76, 0.124, 5.83], [0.438, 2.083, 6.06], [7.728, 5.808, 10.175], [2.792, 8.955, 5.417], [0.866, 4.727, 11.093], [7.8, 7.255, 10.88], [9.951, 3.916, 11.044], [6.198, 5.293, 10.131], [8.163, 6.609, 13.493], [0.823, 3.657, 5.676], [3.316, 8.306, 10.916], [5.948, 1.222, 10.023], [6.029, 7.958, 12.776], [7.896, 1.564, 11.681], [2.394, 2.432, 13.846], [3.788, 9.513, 8.218], [1.086, 4.467, 8.126], [6.609, 2.054, 5.566], [2.963, 7.455, 6.248], [4.359, 7.167, 10.323], [4.731, 3.863, 5.94], [5.708, 2.704, 12.438], [4.64, 5.652, 9.785], [4.02, 1.155, 5.412], [2.304, 3.898, 11.036], [0.678, 6.191, 14.185], [3.719, 9.009, 12.44], [8.201, 5.135, 7.247], [9.337, 1.757, 5.818], [6.716, 5.608, 6.678], [9.175, 0.805, 13.818], [8.079, 3.522, 7.275], [2.84, 0.066, 7.45], [6.01, 0.874, 8.44], [5.591, 2.56, 15.192], [5.057, 2.26, 6.098], [9.622, 5.495, 6.477], [8.722, 2.097, 12.967], [6.275, 1.401, 11.609], [3.342, 8.028, 7.725], [1.396, 0.926, 5.37], [5.08, 5.308, 6.666], [9.455, 9.675, 13.582], [0.067, 6.013, 15.613], [7.493, 1.018, 7.761], [3.502, 1.241, 13.788], [7.83, 3.092, 13.886], [1.676, 6.366, 6.265], [3.583, 4.745, 10.589], [5.214, 9.3, 13.177], [9.906, 3.037, 9.684], [4.261, 6.503, 5.867], [3.453, 9.528, 9.818], [9.919, 3.04, 12.401], [0.707, 5.04, 6.614], [7.591, 7.666, 12.465], [0.707, 1.94, 7.642], [2.568, 3.308, 12.481], [5.08, 1.998, 7.711], [5.822, 0.069, 12.375], [9.068, 4.653, 21.091], [0.394, 9.401, 12.896], [0.23, 10.118, 17.169], [3.817, 2.066, 22.196], [7.317, 2.067, 22.198], [0.762, 5.082, 16.829], [5.566, 6.016, 22.571], [2.256, 9.044, 17.066], [2.168, 10.17, 18.901], [7.442, 2.434, 16.992], [5.592, 7.445, 18.642], [8.975, 8.894, 17.118], [0.313, 8.79, 20.815], [9.07, 3.211, 22.62], [3.816, 8.789, 20.812], [7.25, 7.559, 16.654], [7.291, 10.126, 17.007], [3.821, 6.067, 20.612], [9.193, 5.109, 15.538], [1.975, 7.454, 18.5], [7.311, 8.788, 20.813], [9.061, 9.902, 21.098], [7.315, 6.069, 20.612], [9.062, 0.767, 22.57], [3.853, 7.71, 16.855], [0.345, 6.323, 18.517], [5.564, 9.905, 21.101], [7.321, 3.539, 20.804], [2.066, 3.208, 22.614], [0.29, 1.084, 18.553], [5.618, 2.169, 18.739], [5.596, 3.499, 17.212], [9.122, 4.884, 18.786], [0.317, 6.07, 20.611], [5.569, 4.655, 21.089], [5.565, 0.77, 22.577], [0.314, 7.312, 22.201], [8.996, 10.143, 18.956], [3.815, 7.313, 22.201], [2.025, 2.193, 18.654], [9.061, 8.457, 22.625], [5.544, 4.904, 18.94], [9.016, 3.619, 17.176], [3.972, 10.265, 16.969], [7.265, 6.292, 18.449], [0.315, 2.066, 22.195], [2.064, 6.013, 22.567], [3.819, 3.537, 20.802], [2.065, 0.767, 22.568], [0.313, 0.818, 20.611], [7.127, 4.924, 16.943], [7.372, 1.01, 18.517], [7.311, 7.313, 22.202], [3.9, 4.88, 16.927], [2.194, 3.562, 17.12], [2.064, 9.9, 21.096], [5.592, 8.873, 17.146], [3.808, 6.282, 18.424], [3.846, 2.31, 16.961], [9.12, 2.203, 18.773], [2.102, 4.909, 18.921], [0.226, 2.395, 16.754], [3.823, 0.818, 20.614], [2.065, 8.456, 22.624], [3.837, 1.036, 18.565], [1.084, 1.525, 13.919], [7.312, 0.819, 20.614], [0.317, 3.538, 20.8], [5.562, 8.46, 22.63], [2.069, 4.652, 21.089], [9.065, 6.015, 22.569], [5.568, 3.213, 22.616], [5.222, 9.552, 14.769], [0.308, 8.756, 11.142], [7.321, 5.955, 15.147], [8.37, 9.096, 12.538], [1.881, 9.66, 15.281], [2.479, 3.524, 15.053], [1.253, 7.451, 13.004], [3.943, 4.871, 14.894], [5.566, 10.116, 18.93], [4.537, 0.892, 15.336], [9.49, 5.292, 13.472], [9.031, 7.434, 18.631], [2.15, 10.262, 13.468], [0.327, 0.635, 15.44]]}, "structure_after_r2SCAN": {"cell_angstrom": [10.5, 10.5, 28.0], "elements": "O O Si O O O O O O Si Si O Si Si Si O O O Si O O O Si O O O Si Si O O Si O O O Si O Si O O Si O O O O O Si O Si O Si Si O O Si Si Si O O O O O Si O O O O Si Si O O O O Hf O O Hf Hf O O Hf O O O Hf O O O O O O O O O Hf O O O Hf Hf O O Hf O Hf O O Hf O Hf O Hf O O O Hf O Hf Hf O O O O O Hf Hf O Hf Hf Hf Hf O O O O O O Hf O O O O Hf O O O Li Mg O O O Li Li O Mg Li O Mg Mg", "tags": "01111011100000101111101111100001011011100010001001100011011011101101010121122121111122211211222211222111122221212111122222112112111111221122222211111111111111", "positions_angstrom": [[4.499, 5.243, 8.195], [2.041, 2.718, 9.835], [6.307, 3.139, 13.852], [10.769, 7.067, 16.461], [1.947, 7.644, 11.057], [5.368, 9.921, 8.024], [5.981, 4.673, 14.173], [9.556, 9.017, 15.013], [8.681, 4.732, 11.118], [0.792, 3.009, 8.845], [7.914, 2.068, 6.571], [8.447, 5.785, 8.704], [2.76, 0.124, 5.83], [0.438, 2.083, 6.06], [7.76, 5.696, 10.175], [2.792, 8.955, 5.417], [0.906, 4.626, 11.112], [7.868, 7.143, 10.851], [9.992, 3.811, 11.056], [6.236, 5.167, 10.119], [8.303, 6.423, 13.434], [0.823, 3.657, 5.676], [3.403, 8.202, 10.848], [5.974, 1.179, 10.013], [6.123, 7.744, 12.719], [7.992, 1.382, 11.641], [2.555, 2.192, 13.724], [3.788, 9.513, 8.218], [1.086, 4.467, 8.126], [6.609, 2.054, 5.566], [2.963, 7.455, 6.248], [4.491, 7.127, 10.251], [4.731, 3.863, 5.94], [5.816, 2.536, 12.395], [4.693, 5.587, 9.78], [4.02, 1.155, 5.412], [2.359, 3.817, 11.011], [0.869, 5.936, 14.032], [3.827, 8.829, 12.376], [8.201, 5.135, 7.247], [9.337, 1.757, 5.818], [6.716, 5.608, 6.678], [9.313, 0.613, 13.749], [8.079, 3.522, 7.275], [2.84, 0.066, 7.45], [6.01, 0.874, 8.44], [5.724, 2.308, 15.105], [5.057, 2.26, 6.098], [9.622, 5.495, 6.477], [8.83, 1.906, 12.923], [6.368, 1.237, 11.579], [3.342, 8.028, 7.725], [1.396, 0.926, 5.37], [5.08, 5.308, 6.666], [9.59, 9.489, 13.489], [0.322, 5.722, 15.485], [7.493, 1.018, 7.761], [3.668, 1.009, 13.642], [7.947, 2.88, 13.866], [1.676, 6.366, 6.265], [3.609, 4.728, 10.6], [5.332, 9.1, 13.092], [9.92, 2.966, 9.682], [4.261, 6.503, 5.867], [3.477, 9.49, 9.818], [10.0, 2.892, 12.378], [0.707, 5.04, 6.614], [7.693, 7.494, 12.442], [0.707, 1.94, 7.642], [2.679, 3.121, 12.39], [5.08, 1.998, 7.711], [5.93, -0.138, 12.27], [9.301, 4.219, 20.94], [0.502, 9.217, 12.75], [0.459, 9.782, 17.044], [4.049, 1.632, 22.046], [7.549, 1.633, 22.048], [1.069, 4.809, 16.66], [5.798, 5.581, 22.421], [2.451, 8.68, 16.914], [2.385, 9.763, 18.763], [7.634, 2.056, 16.854], [5.807, 7.051, 18.475], [9.197, 8.55, 16.989], [0.545, 8.355, 20.664], [9.302, 2.777, 22.47], [4.049, 8.354, 20.661], [7.477, 7.204, 16.522], [7.501, 9.761, 16.864], [4.053, 5.633, 20.462], [9.432, 4.844, 15.442], [2.209, 7.074, 18.385], [7.544, 8.353, 20.663], [9.294, 9.467, 20.947], [7.547, 5.635, 20.462], [9.295, 0.333, 22.42], [4.054, 7.347, 16.698], [0.577, 5.956, 18.381], [5.797, 9.471, 20.95], [7.554, 3.104, 20.654], [2.298, 2.774, 22.464], [0.499, 0.724, 18.432], [5.823, 1.763, 18.609], [5.796, 3.136, 17.117], [9.37, 4.488, 18.627], [0.55, 5.635, 20.461], [5.802, 4.221, 20.939], [5.798, 0.336, 22.427], [0.546, 6.878, 22.05], [9.216, 9.748, 18.808], [4.048, 6.879, 22.05], [2.23, 1.802, 18.541], [9.293, 8.023, 22.475], [5.782, 4.508, 18.808], [9.198, 3.247, 17.021], [4.166, 9.904, 16.848], [7.492, 5.917, 18.312], [0.548, 1.631, 22.044], [2.297, 5.579, 22.417], [4.052, 3.103, 20.652], [2.298, 0.332, 22.417], [0.545, 0.384, 20.461], [7.35, 4.548, 16.808], [7.576, 0.625, 18.373], [7.544, 6.878, 22.051], [4.124, 4.528, 16.815], [2.391, 3.205, 17.014], [2.297, 9.466, 20.945], [5.793, 8.519, 17.003], [4.022, 5.922, 18.284], [4.033, 1.952, 16.859], [9.316, 1.822, 18.618], [2.315, 4.509, 18.784], [0.451, 2.079, 16.63], [4.055, 0.384, 20.463], [2.297, 8.022, 22.473], [4.032, 0.651, 18.439], [1.244, 1.28, 13.799], [7.545, 0.384, 20.464], [0.55, 3.104, 20.65], [5.794, 8.025, 22.479], [2.301, 4.218, 20.939], [9.298, 5.581, 22.419], [5.8, 2.779, 22.465], [5.389, 9.332, 14.678], [0.464, 8.666, 10.968], [7.516, 5.67, 15.07], [8.432, 8.935, 12.53], [2.116, 9.404, 15.146], [2.683, 3.238, 14.957], [1.338, 7.262, 12.856], [4.102, 4.647, 14.844], [5.785, 9.707, 18.785], [4.644, 0.635, 15.241], [9.659, 5.142, 13.402], [9.259, 7.044, 18.476], [2.299, 10.034, 13.325], [0.55, 0.341, 15.334]]}, "run_times": ["melt and quench of 2 cells with the learned potential PET-MAD, 64 runs (158 atoms): 2,810 to 4,881 s each on 4 vCPUs (AMD EPYC, Intel Xeon).", "r²SCAN relaxation, 128 runs (158 atoms): 86 to 916 s each on 16 vCPUs (AMD EPYC, Intel Xeon).", "HSE06 single point, 4 runs (158 atoms): 367 to 1,049 s each on 16 vCPUs (AMD EPYC, Intel Xeon)."]}